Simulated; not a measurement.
{"formula": "BaSc2Si3O10", "space_group": "P2_1/m", "property": "point defect", "of": {"defect": "P on Si's site", "site": ["Si", "4f", 0.3028, 0.5537, 0.7104]}, "method": {"name": "r²SCAN supercell at one k-point, searched from several starting structures in PBEsol, corrected for its size, and set against HSE06's band edges", "program": "VASP 6.6.1, with our DFT code for the band edges and the permittivity, and pydefect 0.10.1 for the correction"}, "notes": ["The remaining notes are on the crystal's structure and ground state.", "The gap in r²SCAN is typically 20 to 30% too narrow, by our tests."], "caution": "Some of these results are doubtful; see the notes after them.", "structure": {"cell": {"a": 5.281, "b": 11.948, "c": 6.602, "beta": 107.19}, "sites": [["Ba", "2e", 0.2396, 0.25, 0.4758], ["Sc", "4f", 0.1518, 0.6018, 0.1777], ["Si", "2e", 0.427, 0.25, 0.0121], ["Si", "4f", 0.3028, 0.5537, 0.7104], ["O", "2e", 0.1238, 0.25, 0.8614], ["O", "2e", 0.6539, 0.25, 0.8928], ["O", "4f", 0.102, 0.5424, 0.8577], ["O", "4f", 0.1482, 0.6116, 0.4865], ["O", "4f", 0.4566, 0.0608, 0.6989], ["O", "4f", 0.4587, 0.1424, 0.1686]], "relaxed_in": "r²SCAN", "starting_structure": "a measured one from the Crystallography Open Database"}, "values": {"host_band_gap_eV": 6.84, "stable_charges": [1], "further_charges_may_be_stable": true, "transition_levels": [], "formation_energy_with_fermi_level_at_valence_band_top_eV": {"+1": -3.37}, "formation_energy_with_fermi_level_in_mid_gap_eV": 0.05, "growth_for_these_energies": {"favours_the_defect": "most", "chemical_potentials_from_elements_at_0_K_eV": {"P": -0.02, "Si": -1.52}, "in_equilibrium_with": ["solid BaSc₄Si₅O₁₇ (structure by analogy)", "solid BaP₁₀ from the Materials Project", "solid SiO₂ from the Materials Project", "solid Ba₃(PO₄)₂ from the Materials Project"]}}, "ground_state": {"method": "r²SCAN", "program": "our DFT code", "energy_above_hull_meV_per_atom": 0, "magnetic_order": "none"}, "notes_on_the_results": {"notes": ["Charges from +1 to −1 were calculated, in a supercell of 96 atoms whose images lie 9.6 Å apart. There, at one mean-value k-point, away from Γ, VASP relaxed 15 defect structures with PBEsol, and then, with r²SCAN, the best at each charge that the defect held. A relaxation stops, often at its first step in the second functional, once it is predicted to gain under 4 meV more in the first or 8 meV in the second, and that gain is counted. One that runs out of steps may have up to 50 meV left. The size correction (after Kumagai and Oba) uses a static permittivity of 9.6 to 10.5 by axis. Of two sites it is on the one that is lowest at a charge of +1, by 0.47 eV in PBEsol. Its other charges were started only there, and on another site its levels may differ.", "Aligned by the mean electrostatic potential, HSE06's valence-band top lies 0.78 eV below r²SCAN's, and its conduction-band bottom 0.59 eV above r²SCAN's, whose gap is 5.46 eV with the supercell's settings. Unless it is said below, a deep level stays put while those edges move, so its depth changes by that edge's shift.", "At a charge of +1, it has 4 O at 1.51 to 1.58 Å, where Si had 4 O at 1.60 to 1.66 Å. At a charge of −1, it has 3 O at 1.58 to 1.63 Å, where Si had 4 O at 1.60 to 1.66 Å (of which 1 O is now 2.65 Å away), and lies 0.3 Å off the site, and one O atom has moved 1.2 Å away from the defect's site.", "The following capture's numbers are only for information, and aren't settled, since the energy of one of its two charges isn't. At a charge of 0 the defect can capture a hole from the valence-band top, which frees 5.26 eV. The atoms then move, by 2.5 amu^½ Å in mass-weighted distance, and give 1.14 eV to phonons, so the emission peaks at 4.12 eV. Of that relaxation, 0.35 eV is the correction for the cell's size, mostly for the ions' polarisation beyond it. The motion and its forces are only those within the cell. By the forces that set off that motion, the phonons' mean energy is 75 meV, and so the Huang–Rhys factor is 15. That makes the band 0.69 eV wide at half its height in the cold, and 0.73 eV at 300 K. The two states' parabolas cross 3.7 eV up, which is the classical barrier to capture without light. Any error in HSE06's gap passes into these energies. This capture is at the level (+1/0), 5.26 eV above the valence-band top and 1.58 eV below the conduction-band bottom. That isn't among the levels above, since the state at a charge of 0 misses being stable by 0.04 eV where it comes nearest. In that state the electron traps itself. 93% of its orbital is on one Sc. The Sc's 6 bonds to O, of 2.04 to 2.19 Å, lengthen by between 0.08 and 0.16 Å.", "At a charge of −1, but for the move of the conduction-band bottom to HSE06's, electrons are bound hardly more deeply than in the perfect crystal, if at all, and may lie on the host. So that charge isn't counted. Whether a charge more negative than +1 is stable isn't known, since that turns on an energy that this method can't give.", "These numbers aren't settled, and are only for information. With the Fermi level at the valence-band top, the formation energy came out at 1.90 eV at a charge of 0 and 7.07 eV at −1. Counted from the valence-band top, the runs put the level (+1/−1) at 5.22 eV.", "O₂ is taken as no richer than at 1000 K and 1 bar, and all else is at 0 K. With the Fermi level less than 3.37 eV above the valence-band top its energy is below zero, so it would form until it had pushed the Fermi level back.", "Only the nearest neighbours are listed, so longer bonds may be left out. HSE06 often makes so wide a gap too narrow, by a few tenths of an eV or, in the widest, by over 2 eV, so levels may lie further from one edge or both than is given, and one just inside the true gap may be missed. The edges' error also passes into the formation energies of charged states, and of those with a shallow or localised carrier."], "on_the_method": {"known_error": "Twenty donors' levels were 0.15 eV from measured ones on average, but the seven deeper than 0.1 eV were 0.4 off and the worst 1.4; formation energies were 0.5 eV off for Schottky and Frenkel pairs, nearly all in halides, and a like calculation of neutral oxygen vacancies was 0.8 eV off."}}, "run_times": {"this_property": ["Our DFT code, r²SCAN single point (32 atoms, 24 k-points): 22 s on 4 vCPUs (AMD EPYC).", "Our DFT code, HSE06 single point with band energies (32 atoms, 12 k-points, bands at 3 k-points): 1.8 min on 16 vCPUs (AMD EPYC).", "Our DFT code, r²SCAN single point with band energies (32 atoms, 48 k-points, bands at 4 k-points): 25 s on 16 vCPUs (AMD EPYC).", "Our DFT code, r²SCAN DFPT Γ-point phonons, permittivity and Born charges with their ground state (32 atoms, 24 k-points, further k-points of its own for the field's response): 81 s on 16 vCPUs (AMD EPYC).", "pydefect, finite-size charge corrections, 22 runs: 2 to 4 s each on 4 vCPUs, summing to 62 s.", "Its runs, timed or not, include those on the perfect crystal, and any on an element, but not those behind its hull of competing phases."]}}